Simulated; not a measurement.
{"formula": "Sc4AsSeS2", "space_group": "P2/m", "property": "electric field gradients and quadrupole couplings", "method": {"name": "r²SCAN", "program": "dft", "known_error": "In our tests on 74 crystals, 83 quadrupole couplings of various elements lay typically 10% from the measured ones, and within 25% four times in five, though small ones can be far off."}, "notes": ["The gradients are for atoms at rest. Vzz is the tensor's principal value of largest size. A coupling is the size of eQVzz/h, for the isotope's tabulated quadrupole moment Q (Stone, IAEA, INDC(NDS)-0833, 2021). A site's number counts its element's sites in the structure's order."], "caution": "Some of these results are doubtful; see the notes after them.", "values": {"sites": {"Sc1": {"Vzz_1e21_V_per_m2": -0.83, "asymmetry": 0.23, "isotope": "45Sc", "quadrupole_coupling_size_MHz": 4.41, "highest_NQR_line_MHz": 0.941}, "Sc2": {"Vzz_1e21_V_per_m2": 0.96, "asymmetry": 0.27, "isotope": "45Sc", "quadrupole_coupling_size_MHz": 5.09, "highest_NQR_line_MHz": 1.08}, "As": {"Vzz_1e21_V_per_m2": 0.35, "asymmetry": 0.61, "Vzz_axis": "along a", "isotope": "75As", "quadrupole_coupling_size_MHz": 2.62, "highest_NQR_line_MHz": 1.39}, "Se": {"Vzz_1e21_V_per_m2": 1.93, "asymmetry": 0.0}, "S1": {"Vzz_1e21_V_per_m2": -0.83, "asymmetry": 0.33, "isotope": "33S", "quadrupole_coupling_size_MHz": 1.39, "highest_NQR_line_MHz": 0.706}, "S2": {"Vzz_1e21_V_per_m2": -0.96, "asymmetry": 0.19, "isotope": "33S", "quadrupole_coupling_size_MHz": 1.61, "highest_NQR_line_MHz": 0.812}}}, "structure": {"cell": {"a": 6.543, "b": 3.766, "c": 6.552, "beta": 109.37}, "sites": [["Sc", "2m", 0.2679, 0, 0.7662], ["Sc", "2n", 0.2591, 0.5, 0.2436], ["As", "1a", 0, 0, 0], ["Se", "1f", 0, 0.5, 0.5], ["S", "1e", 0.5, 0.5, 0], ["S", "1g", 0.5, 0, 0.5]], "relaxed_in": "r²SCAN", "starting_structure": "a calculated one from the Alexandria database"}, "ground_state": {"method": "r²SCAN", "program": "dft", "energy_above_hull_meV_per_atom": 22, "magnetic_order": "none"}, "notes_on_the_results": {"notes": ["At As, a coarser mesh of k-points changes the gradient by 24%.", "By Löwdin's projections, As's p orbital along the axis of Vzz holds 1.40 electrons, and the two across it 1.39 each on average. These counts move charge from anions to cations, so they compare only between sites with like neighbours, and to about 0.03 electron. In our tests an imbalance of under 0.2 electron followed the gradient poorly.", "At Sc1, Sc2, Se, S1 and S2, a coarser mesh of k-points may change the gradient by up to a quarter, or by 0.04 × 10²¹ V/m² where it is small."]}, "run_times": {"this_property": ["r²SCAN single point with electric field gradients, 2 runs (8 atoms): 19 s (1,152 k-points) and 35 s (2,662 k-points) on 16 vCPUs (AMD EPYC).", "r²SCAN single point (8 atoms, 616 k-points): 13 s on 16 vCPUs (AMD EPYC).", "Together these used 18 vCPU-minutes."]}}